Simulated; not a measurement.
{"material": "amorphous B₀.₆Nd₀.₄O₁.₅ on GaN", "family": "amorphous insulators on GaN and silicon carbide", "design": {"channel": "GaN", "host": "B", "guest": "Nd", "share": 0.4, "nitrogen": 0}, "what": "one periodic stack of amorphous B₀.₆Nd₀.₄O₁.₅ and GaN(0001), with two interfaces", "formula": "Ga120Nd19B29H18N120O81", "method": "Quenched from the melt with the learned potential PET-MAD, and partly relaxed in r²SCAN (our DFT code) with the channel's inner planes held. The barriers use this stack's line-up, HSE06 edges for the channel, and dielectric-dependent PBE0 edges for the vibrating glass. The channel is two mirrored halves, whose backs are capped with hydrogen and face each other across a gap.", "check_against_measurements": {"summary": "Barriers for holes were compared with 18 photoemission values from three groups, mostly of simple oxides on GaN. A change of insulator within one group's values was 0.63 eV off, against 1.03 eV for predicting no change, but among the metal oxides alone it was hardly better than predicting no change. Barriers for electrons failed the same check (1.6 eV off, no better than no change), and oxynitrides, the interface's own dipole and the other properties are unchecked.", "properties": {"barrier for holes": {"bar": "missed, with an error in a change of 0.63 eV, where 0.5 was allowed and predicting no change gives 1.03", "least_change_taken_as_resolved": "0.65 eV"}}, "failed": {"barrier for electrons": "an error in a change of 1.63 eV, against a bar of 0.50 and 1.60 for predicting no change"}}, "known_limit": "Against 12 measured cases on GaN and SiC, ten of this method's conduction edges were within about 0.8 eV, as often high as low. MgO's was about 3 eV too low, and that of an oxide of Al and Ti 1.5 eV too high. So a change in the barrier for electrons between insulators was no better than predicting none. Where our DFT code holds a lanthanide's 4f shell in the core, it uses pslibrary's PAW files with an added f projector. That projector was set by agreement with VASP, so a repeat in VASP isn't wholly independent.", "caveats": ["The learned potential treated Nd as La. DFT has Nd with its 4f shell in the core, so the edges leave out any 4f levels.", "By our own rule, a cell is partly crystallised if its cations' strongest Bragg peak is over half a perfect crystal's. Glassy ones have 0.15 to 0.4 of it, and some lie between.", "The hybrid's gaps of these glasses can miss those of real films by about 2 eV either way. Silica's is 9.9 eV against a measured 8.9 (Afanas'ev and Stesmans, 2000), and MgO's barriers on GaN are 2.3 eV for holes and 0.1 for electrons, against a measured 1.2 and 2.8 (Supardan and colleagues, 2019)."], "quench_ps": 13.8, "partly_crystallised": false, "strongest_bragg_peak_of_the_cations": 0.199, "barriers_ev": {"electrons": 2.998, "holes": 0.987}, "r2scan_gap_at_one_k_point_ev": 2.306, "largest_force_left_ev_angstrom": 0.081, "structure_from_learned_potential": {"lattice_angstrom": [[9.567, 5.524, 0.0], [-9.567, 5.524, 0.0], [0.0, 0.0, 47.296]], "sites_fractional": [["Ga", 0.0003, 0.4943, 0.5935], ["Ga", 0.1647, 0.836, 0.5913], ["Ga", 0.0018, 0.0018, 0.5922], ["Ga", 0.1657, 0.3346, 0.5912], ["Ga", 0.332, 0.6668, 0.5924], ["Ga", 0.3365, 0.1664, 0.592], ["Ga", 0.5006, 0.4977, 0.5934], ["Ga", 0.6634, 0.8307, 0.5911], ["Ga", 0.5009, 0.9987, 0.5916], ["Ga", 0.6677, 0.3362, 0.5917], ["Ga", 0.8448, 0.6803, 0.5964], ["Ga", 0.8298, 0.1626, 0.5967], ["N", 0.164, 0.665, 0.5804], ["N", 0.336, 0.0008, 0.5791], ["N", 0.1707, 0.1694, 0.5798], ["N", 0.3354, 0.5017, 0.58], ["N", 0.4983, 0.8316, 0.5775], ["N", 0.501, 0.3332, 0.5779], ["N", 0.6697, 0.665, 0.5813], ["N", 0.8321, 0.9998, 0.5806], ["N", 0.6681, 0.1679, 0.5805], ["N", 0.8374, 0.5061, 0.582], ["N", 0.0012, 0.8375, 0.5775], ["N", 0.9942, 0.3263, 0.5792], ["Ga", 0.1662, 0.6662, 0.5385], ["Ga", 0.3339, 0.0003, 0.5379], ["Ga", 0.1673, 0.1667, 0.5381], ["Ga", 0.3342, 0.5006, 0.5383], ["Ga", 0.4996, 0.833, 0.5372], ["Ga", 0.5, 0.3333, 0.5375], ["Ga", 0.6678, 0.666, 0.539], ["Ga", 0.8335, 0.0009, 0.5387], ["Ga", 0.6677, 0.1668, 0.5386], ["Ga", 0.8345, 0.5021, 0.5392], ["Ga", 0.9994, 0.8333, 0.5375], ["Ga", 0.9982, 0.3318, 0.5383], ["N", 0.0, 0.5, 0.5248], ["N", 0.1667, 0.8333, 0.5248], ["N", 0.0, 0.0, 0.5248], ["N", 0.1667, 0.3333, 0.5248], ["N", 0.3333, 0.6667, 0.5248], ["N", 0.3333, 0.1667, 0.5248], ["N", 0.5, 0.5, 0.5248], ["N", 0.6667, 0.8333, 0.5248], ["N", 0.5, 0.0, 0.5248], ["N", 0.6667, 0.3333, 0.5248], ["N", 0.8333, 0.6667, 0.5248], ["N", 0.8333, 0.1667, 0.5248], ["Ga", 0.0, 0.5, 0.4834], ["Ga", 0.1667, 0.8333, 0.4834], ["Ga", 0.0, 0.0, 0.4834], ["Ga", 0.1667, 0.3333, 0.4834], ["Ga", 0.3333, 0.6667, 0.4834], ["Ga", 0.3333, 0.1667, 0.4834], ["Ga", 0.5, 0.5, 0.4834], ["Ga", 0.6667, 0.8333, 0.4834], ["Ga", 0.5, 0.0, 0.4834], ["Ga", 0.6667, 0.3333, 0.4834], ["Ga", 0.8333, 0.6667, 0.4834], ["Ga", 0.8333, 0.1667, 0.4834], ["N", 0.1667, 0.6667, 0.4699], ["N", 0.3333, 1.0, 0.4699], ["N", 0.1667, 0.1667, 0.4699], ["N", 0.3333, 0.5, 0.4699], ["N", 0.5, 0.8333, 0.4699], ["N", 0.5, 0.3333, 0.4699], ["N", 0.6667, 0.6667, 0.4699], ["N", 0.8333, 1.0, 0.4699], ["N", 0.6667, 0.1667, 0.4699], ["N", 0.8333, 0.5, 0.4699], ["N", 0.0, 0.8333, 0.4699], ["N", 1.0, 0.3333, 0.4699], ["Ga", 0.1667, 0.6667, 0.4285], ["Ga", 0.3333, 1.0, 0.4285], ["Ga", 0.1667, 0.1667, 0.4285], ["Ga", 0.3333, 0.5, 0.4285], ["Ga", 0.5, 0.8333, 0.4285], ["Ga", 0.5, 0.3333, 0.4285], ["Ga", 0.6667, 0.6667, 0.4285], ["Ga", 0.8333, 1.0, 0.4285], ["Ga", 0.6667, 0.1667, 0.4285], ["Ga", 0.8333, 0.5, 0.4285], ["Ga", 0.0, 0.8333, 0.4285], ["Ga", 1.0, 0.3333, 0.4285], ["N", 0.0, 0.5, 0.415], ["N", 0.1667, 0.8333, 0.415], ["N", 0.0, 0.0, 0.415], ["N", 0.1667, 0.3333, 0.415], ["N", 0.3333, 0.6667, 0.415], ["N", 0.3333, 0.1667, 0.415], ["N", 0.5, 0.5, 0.415], ["N", 0.6667, 0.8333, 0.415], ["N", 0.5, 0.0, 0.415], ["N", 0.6667, 0.3333, 0.415], ["N", 0.8333, 0.6667, 0.415], ["N", 0.8333, 0.1667, 0.415], ["Ga", 0.0, 0.5, 0.3736], ["Ga", 0.1667, 0.8333, 0.3736], ["Ga", 0.0, 0.0, 0.3736], ["Ga", 0.1667, 0.3333, 0.3736], ["Ga", 0.3333, 0.6667, 0.3736], ["Ga", 0.3333, 0.1667, 0.3736], ["Ga", 0.5, 0.5, 0.3736], ["Ga", 0.6667, 0.8333, 0.3736], ["Ga", 0.5, 0.0, 0.3736], ["Ga", 0.6667, 0.3333, 0.3736], ["Ga", 0.8333, 0.6667, 0.3736], ["Ga", 0.8333, 0.1667, 0.3736], ["N", 0.1667, 0.6667, 0.36], ["N", 0.3333, 1.0, 0.36], ["N", 0.1667, 0.1667, 0.36], ["N", 0.3333, 0.5, 0.36], ["N", 0.5, 0.8333, 0.36], ["N", 0.5, 0.3333, 0.36], ["N", 0.6667, 0.6667, 0.36], ["N", 0.8333, 1.0, 0.36], ["N", 0.6667, 0.1667, 0.36], ["N", 0.8333, 0.5, 0.36], ["N", 0.0, 0.8333, 0.36], ["N", 1.0, 0.3333, 0.36], ["H", 0.3333, 1.0, 0.3385], ["H", 0.1667, 0.1667, 0.3385], ["H", 0.3333, 0.5, 0.3385], ["H", 0.5, 0.8333, 0.3385], ["H", 0.6667, 0.6667, 0.3385], ["H", 0.6667, 0.1667, 0.3385], ["H", 0.8333, 0.5, 0.3385], ["H", 0.0, 0.8333, 0.3385], ["H", 1.0, 0.3333, 0.3385], ["Ga", 0.9944, 0.4965, 0.0074], ["Ga", 0.1547, 0.8322, 0.9979], ["Ga", 0.9955, 0.0007, 0.0016], ["Ga", 0.1696, 0.3332, 0.0017], ["Ga", 0.3248, 0.6577, 0.0008], ["Ga", 0.3326, 0.1597, 0.0015], ["Ga", 0.4997, 0.5057, 0.9978], ["Ga", 0.6669, 0.833, 0.0006], ["Ga", 0.491, 0.9925, 1.0], ["Ga", 0.6646, 0.3258, 0.9968], ["Ga", 0.8315, 0.6649, 0.9997], ["Ga", 0.8307, 0.1601, 0.0022], ["N", 0.1608, 0.6672, 0.0128], ["N", 0.3243, 0.9901, 0.0143], ["N", 0.1677, 0.1657, 0.0137], ["N", 0.334, 0.4992, 0.0148], ["N", 0.4924, 0.8265, 0.0129], ["N", 0.5002, 0.3337, 0.0114], ["N", 0.6667, 0.6654, 0.0134], ["N", 0.8304, 0.9971, 0.0157], ["N", 0.6616, 0.1599, 0.0128], ["N", 0.826, 0.4936, 0.0135], ["N", 0.9943, 0.8334, 0.0141], ["N", 0.9986, 0.3313, 0.0145], ["Ga", 0.168, 0.6692, 0.0554], ["Ga", 0.332, 0.9983, 0.0551], ["Ga", 0.1671, 0.1663, 0.0552], ["Ga", 0.3348, 0.5003, 0.0554], ["Ga", 0.4995, 0.8329, 0.0546], ["Ga", 0.5006, 0.3345, 0.0537], ["Ga", 0.6665, 0.6664, 0.0545], ["Ga", 0.8329, 0.9989, 0.056], ["Ga", 0.6655, 0.1661, 0.0545], ["Ga", 0.83, 0.4991, 0.0554], ["Ga", 0.9995, 0.8333, 0.0549], ["Ga", 0.0001, 0.3318, 0.0562], ["N", 0.0, 0.5, 0.0684], ["N", 0.1667, 0.8333, 0.0684], ["N", 0.0, 0.0, 0.0684], ["N", 0.1667, 0.3333, 0.0684], ["N", 0.3333, 0.6667, 0.0684], ["N", 0.3333, 0.1667, 0.0684], ["N", 0.5, 0.5, 0.0684], ["N", 0.6667, 0.8333, 0.0684], ["N", 0.5, 0.0, 0.0684], ["N", 0.6667, 0.3333, 0.0684], ["N", 0.8333, 0.6667, 0.0684], ["N", 0.8333, 0.1667, 0.0684], ["Ga", 0.0, 0.5, 0.1098], ["Ga", 0.1667, 0.8333, 0.1098], ["Ga", 0.0, 0.0, 0.1098], ["Ga", 0.1667, 0.3333, 0.1098], ["Ga", 0.3333, 0.6667, 0.1098], ["Ga", 0.3333, 0.1667, 0.1098], ["Ga", 0.5, 0.5, 0.1098], ["Ga", 0.6667, 0.8333, 0.1098], ["Ga", 0.5, 0.0, 0.1098], ["Ga", 0.6667, 0.3333, 0.1098], ["Ga", 0.8333, 0.6667, 0.1098], ["Ga", 0.8333, 0.1667, 0.1098], ["N", 0.1667, 0.6667, 0.1234], ["N", 0.3333, 1.0, 0.1234], ["N", 0.1667, 0.1667, 0.1234], ["N", 0.3333, 0.5, 0.1234], ["N", 0.5, 0.8333, 0.1234], ["N", 0.5, 0.3333, 0.1234], ["N", 0.6667, 0.6667, 0.1234], ["N", 0.8333, 1.0, 0.1234], ["N", 0.6667, 0.1667, 0.1234], ["N", 0.8333, 0.5, 0.1234], ["N", 0.0, 0.8333, 0.1234], ["N", 1.0, 0.3333, 0.1234], ["Ga", 0.1667, 0.6667, 0.1647], ["Ga", 0.3333, 1.0, 0.1647], ["Ga", 0.1667, 0.1667, 0.1647], ["Ga", 0.3333, 0.5, 0.1647], ["Ga", 0.5, 0.8333, 0.1647], ["Ga", 0.5, 0.3333, 0.1647], ["Ga", 0.6667, 0.6667, 0.1647], ["Ga", 0.8333, 1.0, 0.1647], ["Ga", 0.6667, 0.1667, 0.1647], ["Ga", 0.8333, 0.5, 0.1647], ["Ga", 0.0, 0.8333, 0.1647], ["Ga", 1.0, 0.3333, 0.1647], ["N", 0.0, 0.5, 0.1783], ["N", 0.1667, 0.8333, 0.1783], ["N", 0.0, 0.0, 0.1783], ["N", 0.1667, 0.3333, 0.1783], ["N", 0.3333, 0.6667, 0.1783], ["N", 0.3333, 0.1667, 0.1783], ["N", 0.5, 0.5, 0.1783], ["N", 0.6667, 0.8333, 0.1783], ["N", 0.5, 0.0, 0.1783], ["N", 0.6667, 0.3333, 0.1783], ["N", 0.8333, 0.6667, 0.1783], ["N", 0.8333, 0.1667, 0.1783], ["Ga", 0.0, 0.5, 0.2197], ["Ga", 0.1667, 0.8333, 0.2197], ["Ga", 0.0, 0.0, 0.2197], ["Ga", 0.1667, 0.3333, 0.2197], ["Ga", 0.3333, 0.6667, 0.2197], ["Ga", 0.3333, 0.1667, 0.2197], ["Ga", 0.5, 0.5, 0.2197], ["Ga", 0.6667, 0.8333, 0.2197], ["Ga", 0.5, 0.0, 0.2197], ["Ga", 0.6667, 0.3333, 0.2197], ["Ga", 0.8333, 0.6667, 0.2197], ["Ga", 0.8333, 0.1667, 0.2197], ["N", 0.1667, 0.6667, 0.2332], ["N", 0.3333, 1.0, 0.2332], ["N", 0.1667, 0.1667, 0.2332], ["N", 0.3333, 0.5, 0.2332], ["N", 0.5, 0.8333, 0.2332], ["N", 0.5, 0.3333, 0.2332], ["N", 0.6667, 0.6667, 0.2332], ["N", 0.8333, 1.0, 0.2332], ["N", 0.6667, 0.1667, 0.2332], ["N", 0.8333, 0.5, 0.2332], ["N", 0.0, 0.8333, 0.2332], ["N", 1.0, 0.3333, 0.2332], ["H", 0.3333, 1.0, 0.2548], ["H", 0.1667, 0.1667, 0.2548], ["H", 0.3333, 0.5, 0.2548], ["H", 0.5, 0.8333, 0.2548], ["H", 0.6667, 0.6667, 0.2548], ["H", 0.6667, 0.1667, 0.2548], ["H", 0.8333, 0.5, 0.2548], ["H", 0.0, 0.8333, 0.2548], ["H", 1.0, 0.3333, 0.2548], ["B", 0.0542, 0.1021, 0.7296], ["O", 0.7617, 0.4719, 0.8604], ["O", 0.5655, 0.7519, 0.8077], ["B", 0.5073, 0.0376, 0.778], ["O", 0.8362, 0.3327, 0.8194], ["O", 0.5465, 0.148, 0.6793], ["O", 0.6026, 0.9829, 0.907], ["O", 0.4908, 0.9504, 0.6302], ["O", 0.629, 0.6043, 0.8331], ["Nd", 0.2426, 0.9513, 0.7462], ["O", 0.6356, 0.8, 0.8895], ["O", 0.3002, 0.3687, 0.6971], ["Nd", 0.3668, 0.6974, 0.7703], ["B", 0.9961, 0.7389, 0.7962], ["Nd", 0.7824, 0.032, 0.8175], ["B", 0.0736, 0.4575, 0.9051], ["O", 0.5042, 0.5344, 0.9594], ["O", 0.6339, 0.3352, 0.6313], ["O", 0.8466, 0.7932, 0.6919], ["B", 0.3937, 0.0473, 0.9484], ["B", 0.4046, 0.2255, 0.834], ["Nd", 0.6693, 0.4275, 0.8104], ["Nd", 0.1856, 0.4924, 0.708], ["O", 0.8712, 0.9051, 0.8452], ["O", 0.2812, 0.2704, 0.9118], ["O", 0.9589, 0.7896, 0.92], ["Nd", 0.2045, 0.1982, 0.6658], ["O", 0.6559, 0.561, 0.6914], ["O", 0.0379, 0.3443, 0.6715], ["O", 0.6697, 0.3074, 0.9584], ["O", 0.6104, 0.4887, 0.8933], ["O", 0.0816, 0.8521, 0.7848], ["O", 0.8068, 0.1453, 0.6359], ["B", 0.9324, 0.1005, 0.9493], ["O", 0.6414, 0.9802, 0.8584], ["O", 0.15, 0.3405, 0.6303], ["O", 0.4249, 0.6759, 0.7177], ["Nd", 0.5073, 0.7505, 0.9345], ["O", 0.4934, 0.1333, 0.7588], ["B", 0.4871, 0.822, 0.6323], ["O", 0.0816, 0.4638, 0.9344], ["O", 0.941, 0.1136, 0.921], ["O", 0.0195, 0.0028, 0.6311], ["O", 0.2456, 0.8835, 0.8686], ["O", 0.9961, 0.0359, 0.9632], ["O", 0.2878, 0.4594, 0.7587], ["O", 0.0615, 0.1365, 0.8409], ["B", 0.4491, 0.8028, 0.7072], ["O", 0.0515, 0.8082, 0.7133], ["Nd", 0.0056, 0.5172, 0.8496], ["B", 0.5364, 0.6444, 0.8271], ["O", 0.3661, 0.3013, 0.8169], ["B", 0.0043, 0.0044, 0.851], ["O", 0.9447, 0.2402, 0.7895], ["Nd", 0.795, 0.7142, 0.8771], ["O", 0.8076, 0.1324, 0.7004], ["O", 0.1389, 0.1033, 0.7499], ["O", 0.6122, 0.8198, 0.6298], ["Nd", 0.7626, 0.948, 0.6675], ["O", 0.3806, 0.1955, 0.6322], ["O", 0.9181, 0.3497, 0.7243], ["O", 0.5804, 0.3815, 0.7632], ["Nd", 0.2586, 0.338, 0.8678], ["Nd", 0.7859, 0.3037, 0.6673], ["O", 0.7859, 0.8818, 0.7834], ["O", 0.6282, 0.0621, 0.788], ["B", 0.9039, 0.217, 0.7189], ["O", 0.3422, 0.1269, 0.9629], ["O", 0.0806, 0.9656, 0.8701], ["Nd", 0.4988, 0.4969, 0.7278], ["B", 0.0641, 0.3802, 0.6437], ["Nd", 0.1726, 0.2734, 0.7886], ["B", 0.972, 0.7555, 0.9472], ["B", 0.0276, 0.8739, 0.6395], ["O", 0.0065, 0.7264, 0.8602], ["O", 0.3546, 0.1918, 0.861], ["O", 0.8597, 0.6572, 0.962], ["O", 0.38, 0.0545, 0.9202], ["O", 0.9398, 0.4002, 0.8943], ["O", 0.8725, 0.3962, 0.7713], ["Nd", 0.3181, 0.9066, 0.6676], ["B", 0.668, 0.4122, 0.8821], ["O", 0.8965, 0.7493, 0.6329], ["O", 0.1831, 0.5046, 0.8873], ["O", 0.3746, 0.8588, 0.7197], ["O", 0.1551, 0.8732, 0.6286], ["O", 0.1767, 0.3624, 0.9637], ["Nd", 0.1389, 0.0393, 0.923], ["B", 0.8852, 0.3203, 0.7938], ["O", 0.526, 0.8611, 0.6832], ["O", 0.0102, 0.2016, 0.7309], ["O", 0.3808, 0.9173, 0.7801], ["O", 0.1638, 0.4214, 0.8294], ["B", 0.9649, 0.4396, 0.749], ["O", 0.2566, 0.6536, 0.8148], ["B", 0.2737, 0.5551, 0.8272], ["O", 0.4016, 0.5739, 0.8386], ["B", 0.1841, 0.4793, 0.9534], ["O", 0.1321, 0.6706, 0.6878], ["O", 0.452, 0.9774, 0.9613], ["O", 0.0888, 0.5556, 0.7481], ["B", 0.4728, 0.1706, 0.6987], ["O", 0.8641, 0.1588, 0.9642], ["O", 0.4896, 0.4431, 0.6312], ["B", 0.5457, 0.2661, 0.7483], ["Nd", 0.4971, 0.3529, 0.9337], ["Nd", 0.4683, 0.0582, 0.8717], ["O", 0.5883, 0.6752, 0.7631], ["O", 0.9999, 0.4486, 0.6319], ["B", 0.6607, 0.7702, 0.7834], ["O", 0.8879, 0.5979, 0.6901], ["O", 0.5404, 0.2781, 0.719], ["O", 0.5112, 0.201, 0.8266], ["O", 0.019, 0.0212, 0.7052], ["B", 0.5043, 0.3285, 0.6329], ["B", 0.791, 0.6473, 0.6906], ["B", 0.6345, 0.9218, 0.8843], ["O", 0.1072, 0.8336, 0.9596], ["B", 0.0279, 0.6883, 0.6968], ["O", 0.074, 0.9086, 0.6694], ["B", 0.115, 0.8554, 0.8658], ["B", 0.9971, 0.8823, 0.6953], ["O", 0.9125, 0.6224, 0.8071], ["Nd", 0.773, 0.2203, 0.9244], ["O", 0.3288, 0.0934, 0.6989], ["O", 0.6322, 0.286, 0.8945], ["O", 0.6691, 0.8568, 0.9629], ["O", 0.2809, 0.6152, 0.9618], ["O", 0.3593, 0.703, 0.6317]]}, "structure_after_r2scan": {"lattice_angstrom": [[9.567, 5.524, 0.0], [-9.567, 5.524, 0.0], [0.0, 0.0, 47.296]], "sites_fractional": [["Ga", 0.0006, 0.4944, 0.5941], ["Ga", 0.1656, 0.8366, 0.5914], ["Ga", 0.0015, 0.0019, 0.593], ["Ga", 0.1662, 0.3351, 0.5921], ["Ga", 0.333, 0.6675, 0.5929], ["Ga", 0.3363, 0.1662, 0.593], ["Ga", 0.5018, 0.4982, 0.5941], ["Ga", 0.6631, 0.8312, 0.5915], ["Ga", 0.5008, 0.9989, 0.592], ["Ga", 0.6685, 0.3361, 0.5922], ["Ga", 0.8466, 0.6814, 0.5971], ["Ga", 0.8303, 0.1617, 0.597], ["N", 0.1645, 0.6651, 0.5806], ["N", 0.3371, 0.0023, 0.5791], ["N", 0.1709, 0.1698, 0.5803], ["N", 0.3362, 0.5019, 0.5804], ["N", 0.4986, 0.8325, 0.5776], ["N", 0.501, 0.3328, 0.5784], ["N", 0.6706, 0.6658, 0.5816], ["N", 0.8322, 0.9996, 0.5805], ["N", 0.6688, 0.1678, 0.5807], ["N", 0.838, 0.5063, 0.5822], ["N", 0.0017, 0.8384, 0.5776], ["N", 0.9954, 0.3268, 0.5795], ["Ga", 0.1662, 0.6662, 0.5387], ["Ga", 0.3341, 0.0008, 0.5381], ["Ga", 0.1673, 0.1668, 0.5386], ["Ga", 0.3343, 0.5005, 0.5386], ["Ga", 0.4997, 0.8332, 0.5374], ["Ga", 0.4999, 0.3332, 0.5379], ["Ga", 0.668, 0.6662, 0.5393], ["Ga", 0.8335, 0.0009, 0.5389], ["Ga", 0.6677, 0.1668, 0.5389], ["Ga", 0.8346, 0.5022, 0.5395], ["Ga", 0.9993, 0.8335, 0.5378], ["Ga", 0.9984, 0.3317, 0.5386], ["N", 0.0, 0.5, 0.5248], ["N", 0.1667, 0.8333, 0.5248], ["N", 0.0, 0.0, 0.5248], ["N", 0.1667, 0.3333, 0.5248], ["N", 0.3333, 0.6667, 0.5248], ["N", 0.3333, 0.1667, 0.5248], ["N", 0.5, 0.5, 0.5248], ["N", 0.6667, 0.8333, 0.5248], ["N", 0.5, 0.0, 0.5248], ["N", 0.6667, 0.3333, 0.5248], ["N", 0.8333, 0.6667, 0.5248], ["N", 0.8333, 0.1667, 0.5248], ["Ga", 0.0, 0.5, 0.4834], ["Ga", 0.1667, 0.8333, 0.4834], ["Ga", 0.0, 0.0, 0.4834], ["Ga", 0.1667, 0.3333, 0.4834], ["Ga", 0.3333, 0.6667, 0.4834], ["Ga", 0.3333, 0.1667, 0.4834], ["Ga", 0.5, 0.5, 0.4834], ["Ga", 0.6667, 0.8333, 0.4834], ["Ga", 0.5, 0.0, 0.4834], ["Ga", 0.6667, 0.3333, 0.4834], ["Ga", 0.8333, 0.6667, 0.4834], ["Ga", 0.8333, 0.1667, 0.4834], ["N", 0.1667, 0.6667, 0.4699], ["N", 0.3333, 1.0, 0.4699], ["N", 0.1667, 0.1667, 0.4699], ["N", 0.3333, 0.5, 0.4699], ["N", 0.5, 0.8333, 0.4699], ["N", 0.5, 0.3333, 0.4699], ["N", 0.6667, 0.6667, 0.4699], ["N", 0.8333, 1.0, 0.4699], ["N", 0.6667, 0.1667, 0.4699], ["N", 0.8333, 0.5, 0.4699], ["N", 0.0, 0.8333, 0.4699], ["N", 1.0, 0.3333, 0.4699], ["Ga", 0.1667, 0.6667, 0.4285], ["Ga", 0.3333, 1.0, 0.4285], ["Ga", 0.1667, 0.1667, 0.4285], ["Ga", 0.3333, 0.5, 0.4285], ["Ga", 0.5, 0.8333, 0.4285], ["Ga", 0.5, 0.3333, 0.4285], ["Ga", 0.6667, 0.6667, 0.4285], ["Ga", 0.8333, 1.0, 0.4285], ["Ga", 0.6667, 0.1667, 0.4285], ["Ga", 0.8333, 0.5, 0.4285], ["Ga", 0.0, 0.8333, 0.4285], ["Ga", 1.0, 0.3333, 0.4285], ["N", 0.0, 0.5, 0.415], ["N", 0.1667, 0.8333, 0.415], ["N", 0.0, 0.0, 0.415], ["N", 0.1667, 0.3333, 0.415], ["N", 0.3333, 0.6667, 0.415], ["N", 0.3333, 0.1667, 0.415], ["N", 0.5, 0.5, 0.415], ["N", 0.6667, 0.8333, 0.415], ["N", 0.5, 0.0, 0.415], ["N", 0.6667, 0.3333, 0.415], ["N", 0.8333, 0.6667, 0.415], ["N", 0.8333, 0.1667, 0.415], ["Ga", 0.0, 0.5, 0.3736], ["Ga", 0.1667, 0.8333, 0.3736], ["Ga", 0.0, 0.0, 0.3736], ["Ga", 0.1667, 0.3333, 0.3736], ["Ga", 0.3333, 0.6667, 0.3736], ["Ga", 0.3333, 0.1667, 0.3736], ["Ga", 0.5, 0.5, 0.3736], ["Ga", 0.6667, 0.8333, 0.3736], ["Ga", 0.5, 0.0, 0.3736], ["Ga", 0.6667, 0.3333, 0.3736], ["Ga", 0.8333, 0.6667, 0.3736], ["Ga", 0.8333, 0.1667, 0.3736], ["N", 0.1667, 0.6667, 0.36], ["N", 0.3333, 1.0, 0.36], ["N", 0.1667, 0.1667, 0.36], ["N", 0.3333, 0.5, 0.36], ["N", 0.5, 0.8333, 0.36], ["N", 0.5, 0.3333, 0.36], ["N", 0.6667, 0.6667, 0.36], ["N", 0.8333, 1.0, 0.36], ["N", 0.6667, 0.1667, 0.36], ["N", 0.8333, 0.5, 0.36], ["N", 0.0, 0.8333, 0.36], ["N", 1.0, 0.3333, 0.36], ["H", 0.3333, 1.0, 0.3385], ["H", 0.1667, 0.1667, 0.3385], ["H", 0.3333, 0.5, 0.3385], ["H", 0.5, 0.8333, 0.3385], ["H", 0.6667, 0.6667, 0.3385], ["H", 0.6667, 0.1667, 0.3385], ["H", 0.8333, 0.5, 0.3385], ["H", 0.0, 0.8333, 0.3385], ["H", 1.0, 0.3333, 0.3385], ["Ga", 0.9965, 0.4985, 0.0064], ["Ga", 0.1568, 0.8357, 0.997], ["Ga", 0.998, 0.0043, 0.001], ["Ga", 0.1717, 0.3379, 0.0011], ["Ga", 0.332, 0.6632, 0.0001], ["Ga", 0.3338, 0.163, 0.0009], ["Ga", 0.5026, 0.5048, 0.9965], ["Ga", 0.669, 0.8355, 0.0004], ["Ga", 0.4928, 0.9961, 0.9995], ["Ga", 0.6656, 0.3266, 0.9955], ["Ga", 0.8339, 0.6673, 0.9992], ["Ga", 0.8323, 0.1624, 0.0018], ["N", 0.1643, 0.6697, 0.0118], ["N", 0.3253, 0.9929, 0.0139], ["N", 0.1697, 0.1699, 0.0135], ["N", 0.3384, 0.5027, 0.0144], ["N", 0.4961, 0.8314, 0.0129], ["N", 0.5023, 0.3347, 0.0113], ["N", 0.668, 0.6663, 0.0129], ["N", 0.833, 0.9999, 0.0155], ["N", 0.6636, 0.1624, 0.0127], ["N", 0.8278, 0.4953, 0.013], ["N", 0.9967, 0.8364, 0.0138], ["N", 0.0002, 0.3333, 0.0145], ["Ga", 0.1683, 0.6695, 0.0548], ["Ga", 0.332, 0.9987, 0.0547], ["Ga", 0.1675, 0.167, 0.0548], ["Ga", 0.3354, 0.5006, 0.0549], ["Ga", 0.4999, 0.8336, 0.0544], ["Ga", 0.501, 0.3347, 0.0533], ["Ga", 0.6664, 0.6662, 0.0541], ["Ga", 0.8332, 0.9993, 0.0557], ["Ga", 0.6656, 0.1664, 0.0541], ["Ga", 0.83, 0.4989, 0.0549], ["Ga", 0.9997, 0.8338, 0.0546], ["Ga", 0.0002, 0.3321, 0.0558], ["N", 0.0, 0.5, 0.0684], ["N", 0.1667, 0.8333, 0.0684], ["N", 0.0, 0.0, 0.0684], ["N", 0.1667, 0.3333, 0.0684], ["N", 0.3333, 0.6667, 0.0684], ["N", 0.3333, 0.1667, 0.0684], ["N", 0.5, 0.5, 0.0684], ["N", 0.6667, 0.8333, 0.0684], ["N", 0.5, 0.0, 0.0684], ["N", 0.6667, 0.3333, 0.0684], ["N", 0.8333, 0.6667, 0.0684], ["N", 0.8333, 0.1667, 0.0684], ["Ga", 0.0, 0.5, 0.1098], ["Ga", 0.1667, 0.8333, 0.1098], ["Ga", 0.0, 0.0, 0.1098], ["Ga", 0.1667, 0.3333, 0.1098], ["Ga", 0.3333, 0.6667, 0.1098], ["Ga", 0.3333, 0.1667, 0.1098], ["Ga", 0.5, 0.5, 0.1098], ["Ga", 0.6667, 0.8333, 0.1098], ["Ga", 0.5, 0.0, 0.1098], ["Ga", 0.6667, 0.3333, 0.1098], ["Ga", 0.8333, 0.6667, 0.1098], ["Ga", 0.8333, 0.1667, 0.1098], ["N", 0.1667, 0.6667, 0.1234], ["N", 0.3333, 1.0, 0.1234], ["N", 0.1667, 0.1667, 0.1234], ["N", 0.3333, 0.5, 0.1234], ["N", 0.5, 0.8333, 0.1234], ["N", 0.5, 0.3333, 0.1234], ["N", 0.6667, 0.6667, 0.1234], ["N", 0.8333, 1.0, 0.1234], ["N", 0.6667, 0.1667, 0.1234], ["N", 0.8333, 0.5, 0.1234], ["N", 0.0, 0.8333, 0.1234], ["N", 1.0, 0.3333, 0.1234], ["Ga", 0.1667, 0.6667, 0.1647], ["Ga", 0.3333, 1.0, 0.1647], ["Ga", 0.1667, 0.1667, 0.1647], ["Ga", 0.3333, 0.5, 0.1647], ["Ga", 0.5, 0.8333, 0.1647], ["Ga", 0.5, 0.3333, 0.1647], ["Ga", 0.6667, 0.6667, 0.1647], ["Ga", 0.8333, 1.0, 0.1647], ["Ga", 0.6667, 0.1667, 0.1647], ["Ga", 0.8333, 0.5, 0.1647], ["Ga", 0.0, 0.8333, 0.1647], ["Ga", 1.0, 0.3333, 0.1647], ["N", 0.0, 0.5, 0.1783], ["N", 0.1667, 0.8333, 0.1783], ["N", 0.0, 0.0, 0.1783], ["N", 0.1667, 0.3333, 0.1783], ["N", 0.3333, 0.6667, 0.1783], ["N", 0.3333, 0.1667, 0.1783], ["N", 0.5, 0.5, 0.1783], ["N", 0.6667, 0.8333, 0.1783], ["N", 0.5, 0.0, 0.1783], ["N", 0.6667, 0.3333, 0.1783], ["N", 0.8333, 0.6667, 0.1783], ["N", 0.8333, 0.1667, 0.1783], ["Ga", 0.0, 0.5, 0.2197], ["Ga", 0.1667, 0.8333, 0.2197], ["Ga", 0.0, 0.0, 0.2197], ["Ga", 0.1667, 0.3333, 0.2197], ["Ga", 0.3333, 0.6667, 0.2197], ["Ga", 0.3333, 0.1667, 0.2197], ["Ga", 0.5, 0.5, 0.2197], ["Ga", 0.6667, 0.8333, 0.2197], ["Ga", 0.5, 0.0, 0.2197], ["Ga", 0.6667, 0.3333, 0.2197], ["Ga", 0.8333, 0.6667, 0.2197], ["Ga", 0.8333, 0.1667, 0.2197], ["N", 0.1667, 0.6667, 0.2332], ["N", 0.3333, 1.0, 0.2332], ["N", 0.1667, 0.1667, 0.2332], ["N", 0.3333, 0.5, 0.2332], ["N", 0.5, 0.8333, 0.2332], ["N", 0.5, 0.3333, 0.2332], ["N", 0.6667, 0.6667, 0.2332], ["N", 0.8333, 1.0, 0.2332], ["N", 0.6667, 0.1667, 0.2332], ["N", 0.8333, 0.5, 0.2332], ["N", 0.0, 0.8333, 0.2332], ["N", 1.0, 0.3333, 0.2332], ["H", 0.3333, 1.0, 0.2548], ["H", 0.1667, 0.1667, 0.2548], ["H", 0.3333, 0.5, 0.2548], ["H", 0.5, 0.8333, 0.2548], ["H", 0.6667, 0.6667, 0.2548], ["H", 0.6667, 0.1667, 0.2548], ["H", 0.8333, 0.5, 0.2548], ["H", 0.0, 0.8333, 0.2548], ["H", 1.0, 0.3333, 0.2548], ["B", 0.0664, 0.1156, 0.7291], ["O", 0.7788, 0.4734, 0.8603], ["O", 0.5803, 0.739, 0.8068], ["B", 0.5196, 0.0405, 0.7764], ["O", 0.8448, 0.3218, 0.8211], ["O", 0.5589, 0.1692, 0.6818], ["O", 0.6039, 0.9782, 0.9062], ["O", 0.4853, 0.9509, 0.6306], ["O", 0.6391, 0.584, 0.8307], ["Nd", 0.2578, 0.9681, 0.7447], ["O", 0.6488, 0.8007, 0.889], ["O", 0.3032, 0.3797, 0.6987], ["Nd", 0.3981, 0.7132, 0.7727], ["B", 0.0203, 0.715, 0.7926], ["Nd", 0.7906, 0.0242, 0.8183], ["B", 0.0795, 0.4534, 0.904], ["O", 0.5103, 0.5238, 0.9578], ["O", 0.6351, 0.3297, 0.6317], ["O", 0.861, 0.8123, 0.6919], ["B", 0.3978, 0.0574, 0.948], ["B", 0.4068, 0.2244, 0.8328], ["Nd", 0.6943, 0.4198, 0.8102], ["Nd", 0.183, 0.4972, 0.7113], ["O", 0.8738, 0.8943, 0.8452], ["O", 0.2792, 0.2714, 0.9102], ["O", 0.9581, 0.7973, 0.9195], ["Nd", 0.2087, 0.2107, 0.6672], ["O", 0.664, 0.5855, 0.694], ["O", 0.0458, 0.356, 0.6728], ["O", 0.6667, 0.3031, 0.9573], ["O", 0.6352, 0.4958, 0.8945], ["O", 0.0953, 0.8221, 0.7784], ["O", 0.8089, 0.1422, 0.6362], ["B", 0.9343, 0.1052, 0.9489], ["O", 0.6453, 0.9783, 0.8578], ["O", 0.1535, 0.3442, 0.6312], ["O", 0.4083, 0.6906, 0.7196], ["Nd", 0.5294, 0.7317, 0.9332], ["O", 0.5126, 0.1472, 0.7593], ["B", 0.486, 0.8238, 0.6333], ["O", 0.1147, 0.4954, 0.9317], ["O", 0.9397, 0.1146, 0.9207], ["O", 0.0146, 0.0021, 0.6318], ["O", 0.2598, 0.8968, 0.8687], ["O", 0.0037, 0.0458, 0.9629], ["O", 0.2997, 0.4744, 0.7589], ["O", 0.0431, 0.1329, 0.8447], ["B", 0.443, 0.8146, 0.7058], ["O", 0.0658, 0.8264, 0.7135], ["Nd", 0.0142, 0.5108, 0.8503], ["B", 0.5478, 0.6261, 0.8251], ["O", 0.3317, 0.263, 0.8156], ["B", 0.0012, 0.9994, 0.8527], ["O", 0.9442, 0.2268, 0.7897], ["Nd", 0.8104, 0.7107, 0.8764], ["O", 0.8152, 0.1242, 0.6977], ["O", 0.1488, 0.1153, 0.7498], ["O", 0.6134, 0.8257, 0.6299], ["Nd", 0.7596, 0.9393, 0.6677], ["O", 0.3797, 0.1991, 0.6334], ["O", 0.8898, 0.3284, 0.7239], ["O", 0.5831, 0.3941, 0.7653], ["Nd", 0.2475, 0.3202, 0.8646], ["Nd", 0.7909, 0.2953, 0.6667], ["O", 0.8045, 0.8834, 0.7844], ["O", 0.6321, 0.0494, 0.788], ["B", 0.9005, 0.2103, 0.7176], ["O", 0.3395, 0.1331, 0.962], ["O", 0.0875, 0.9686, 0.8705], ["Nd", 0.4992, 0.5049, 0.7284], ["B", 0.069, 0.3861, 0.6448], ["Nd", 0.1767, 0.2866, 0.7865], ["B", 0.9745, 0.7629, 0.9465], ["B", 0.0328, 0.8784, 0.6396], ["O", 0.0221, 0.7275, 0.8611], ["O", 0.3816, 0.2125, 0.8615], ["O", 0.8657, 0.6622, 0.9617], ["O", 0.3907, 0.072, 0.9196], ["O", 0.9414, 0.392, 0.8961], ["O", 0.8465, 0.3646, 0.7722], ["Nd", 0.3227, 0.9257, 0.6675], ["B", 0.6858, 0.4154, 0.8822], ["O", 0.9033, 0.7488, 0.6335], ["O", 0.1765, 0.486, 0.8833], ["O", 0.3794, 0.889, 0.7145], ["O", 0.1606, 0.882, 0.628], ["O", 0.1763, 0.3741, 0.9636], ["Nd", 0.1417, 0.0449, 0.9232], ["B", 0.8808, 0.3022, 0.7947], ["O", 0.5262, 0.8585, 0.682], ["O", 0.0134, 0.2084, 0.7305], ["O", 0.3905, 0.9207, 0.7754], ["O", 0.169, 0.424, 0.8268], ["B", 0.9381, 0.4125, 0.7493], ["O", 0.2846, 0.6638, 0.8158], ["B", 0.2875, 0.5533, 0.826], ["O", 0.4105, 0.5537, 0.8358], ["B", 0.2027, 0.4965, 0.9521], ["O", 0.1369, 0.676, 0.6901], ["O", 0.4547, 0.9886, 0.9612], ["O", 0.063, 0.5248, 0.7495], ["B", 0.476, 0.1887, 0.6993], ["O", 0.8651, 0.1635, 0.9637], ["O", 0.4997, 0.447, 0.6317], ["B", 0.5493, 0.279, 0.75], ["Nd", 0.4956, 0.3414, 0.9295], ["Nd", 0.48, 0.0655, 0.8712], ["O", 0.6042, 0.6995, 0.7592], ["O", 0.9987, 0.4475, 0.6323], ["B", 0.679, 0.7747, 0.7818], ["O", 0.894, 0.6122, 0.6929], ["O", 0.5284, 0.2905, 0.7211], ["O", 0.5156, 0.2046, 0.8245], ["O", 0.0388, 0.0402, 0.704], ["B", 0.5083, 0.329, 0.6336], ["B", 0.8004, 0.6647, 0.6926], ["B", 0.6386, 0.9186, 0.8836], ["O", 0.1106, 0.8435, 0.9587], ["B", 0.0358, 0.6996, 0.6986], ["O", 0.086, 0.9168, 0.6691], ["B", 0.1265, 0.8594, 0.8662], ["B", 0.0123, 0.8979, 0.6951], ["O", 0.9427, 0.6078, 0.8072], ["Nd", 0.7674, 0.2092, 0.9237], ["O", 0.3322, 0.1108, 0.6967], ["O", 0.6419, 0.2849, 0.8936], ["O", 0.6774, 0.8586, 0.963], ["O", 0.3094, 0.6291, 0.9609], ["O", 0.3607, 0.7028, 0.6316]]}, "definitions": "The barrier for holes is the channel's valence edge less the insulator's, and that for electrons is the insulator's conduction edge less the channel's. By our own rule, the glass's valence edge passes over one filled level for every 20 anions, which in oxides usually puts it 0.2 to 0.7 eV under the highest, and with nitrogen can put it further. Its conduction edge passes over up to as many empty levels that are spread over fewer than ten atoms.", "run_times": ["r²SCAN and HSE06 on the channel's crystal in our DFT code (4 atoms): 11 s on 16 vCPUs (Intel Xeon).", "melt, quench and vibrations of the glass with PET-MAD, 6 runs (115 atoms): 2,165 to 6,519 s each on 4 vCPUs (AMD EPYC).", "r²SCAN relaxation of the glass in our DFT code, 6 runs (115 atoms): 483 to 1,051 s each on 16 vCPUs (Intel Xeon).", "levels of the glass in our DFT code, once with HSE06 and twice with dielectric-dependent PBE0, 6 runs (115 atoms): 318 to 450 s each on 16 vCPUs (Intel Xeon).", "melt and quench of the insulator on the channel with PET-MAD, 10 runs (297 atoms): 1,228 to 1,714 s each on 16 vCPUs (AMD EPYC).", "r²SCAN relaxation of the stack in our DFT code, 10 runs (387 atoms): 677 to 1,624 s each on 16 vCPUs (Intel Xeon)."]}